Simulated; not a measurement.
{"formula": "FeTi(PO4)2", "space_group": "P2_1/m", "property": "relaxed structure and formation energy", "method": {"name": "r²SCAN+U (U = 2.5 eV on Fe and 1.4 eV on Ti)", "program": "dft", "known_error": "On oxides and halides with a U in our tests, it missed measured formation enthalpies by 0.03 eV per atom and volumes by 1% on average. Its competing phases and elements may have used any of our builds. Put on one zero, their energies agreed within 0.13 meV per atom in nine of ten, but about one magnetic run in fifty ended in another state."}, "notes": ["A learned potential took the relaxation's first steps, and DFT finished it. No distortion of lower symmetry was looked for, except any that an order of spins or orbitals brings, so the crystal may be unstable against one.", "The hull is built from a list of measured and predicted phases of these elements, in the same method. Most of those were relaxed by a learned potential and then loosely by DFT, which in a few left the potential's cell as it was.", "The energies of the metals with a U, and of O₂, F₂ and Cl₂, each have a shift that is fitted to measured formation enthalpies.", "A label such as P1 counts that element's sites, in the structure's order.", "The formation energy is relative to Fe's fitted energy, Ti's fitted energy, black P (measured enthalpies usually start from red P or else from white P, which lies higher) and O₂'s fitted energy.", "Its gap is called direct or indirect in the zone of the magnetic cell, which is twice as large as the crystal's primitive cell and folds its bands.", "In our tests on oxides, the gap in r²SCAN with a U missed measured ones by 0.5 eV on average, and was about as often too wide as too narrow.", "r²SCAN+U can choose the wrong magnetic order, or give one to a crystal that really has none."], "caution": "Some of these results are doubtful; see the notes after them.", "values": {"formation_energy_eV_per_atom": -2.57, "energy_above_hull_meV_per_atom": 26, "band_gap_eV": 1.53, "gap_is_direct": false, "least_direct_gap_eV": 1.55, "density_g_per_cm3": 3.41, "volume_Å3_per_atom": 11.9, "magnetic_order": "antiferromagnetic", "kind_of_order_is_decided_in_this_method": true, "net_moment_μB_per_formula_unit": 0.0, "dimensions_of_bonding": 3, "is_polar": false, "nearest_neighbours_Å": {"P–O": 1.49, "Ti–O": 1.89, "Fe–O": 1.96}, "neighbours": {"Fe": "6 O (2 at 1.96 to 1.97 and 4 at 2.23 to 2.29 Å, the nearest two 174° apart) [FeO₆ octahedron, uneven bonds, angles 64 to 107°]", "Ti": "6 O at 1.89 to 2.03 Å", "P1 and P2": "4 O at 1.49 to 1.56 Å", "O1 and O3": "1 P at 1.53 to 1.54 Å and 1 Ti at 1.89 to 1.91 Å (P–O–Ti 135 to 154°)", "O2 and O4": "1 P at 1.49 to 1.50 Å and 1 Fe at 1.96 to 1.97 Å (P–O–Fe 130 to 147°)", "O5 and O6": "1 P at 1.56 Å, 1 Ti at 2.00 to 2.03 Å and 1 Fe at 2.23 to 2.29 Å"}, "shortest_distances_of_other_pairs_Å": {"Fe–Ti": 3.85}, "lowest_mixture_of_other_formulas": [{"formula": "FeTi4(PO4)6", "space_group": "R-3", "share_of_atoms": 0.729, "formation_energy_eV_per_atom": -2.76, "structure_is_from": "the Materials Project"}, {"formula": "Fe3(PO4)2", "space_group": "P2_1/c", "share_of_atoms": 0.271, "formation_energy_eV_per_atom": -2.156, "structure_is_from": "the Materials Project"}], "energy_above_that_mixture_meV_per_atom": 26}, "structure": {"cell": {"a": 4.913, "b": 5.904, "c": 9.848, "beta": 90.04}, "sites": [["Fe", "2e", 0.0439, 0.25, 0.271], ["Ti", "2e", 0.4518, 0.25, 0.7747], ["P", "2e", 0.5737, 0.25, 0.0929], ["P", "2e", 0.8717, 0.25, 0.5978], ["O", "2e", 0.1699, 0.25, 0.6437], ["O", "2e", 0.2698, 0.25, 0.1069], ["O", "2e", 0.6511, 0.25, 0.9411], ["O", "2e", 0.8506, 0.25, 0.4467], ["O", "4f", 0.2859, 0.5523, 0.3317], ["O", "4f", 0.2881, 0.543, 0.8357]], "relaxed_in": "r²SCAN+U (U = 2.5 eV on Fe and 1.4 eV on Ti)", "before_relaxation": {"source": "a calculated one from the Materials Project", "space_group": "P2_1/m", "cell": {"a": 4.985, "b": 6.03, "c": 9.999, "beta": 90.35}, "sites": [["Fe", "2e", 0.0284, 0.25, 0.2709], ["Ti", "2e", 0.4701, 0.25, 0.7764], ["P", "2e", 0.5559, 0.25, 0.0972], ["P", "2e", 0.8912, 0.25, 0.603], ["O", "2e", 0.1902, 0.25, 0.6463], ["O", "2e", 0.2538, 0.25, 0.1065], ["O", "2e", 0.6415, 0.25, 0.947], ["O", "2e", 0.8629, 0.25, 0.4533], ["O", "4f", 0.2635, 0.5551, 0.3258], ["O", "4f", 0.3071, 0.5458, 0.831]]}}, "notes_on_the_results": {"notes": ["Through its 6 O, Fe shares an edge with 1 P, and corners with 4 Ti and 4 P. Through its 6 O, Ti shares an edge with 1 P, and corners with 4 Fe and 4 P. Through its 4 O, P1 shares an edge with 1 Fe, and corners with 1 Fe and 3 Ti. Through its 4 O, P2 shares an edge with 1 Ti, and corners with 3 Fe and 1 Ti.", "Another structure of this formula, one from the Materials Project in space group R3, lies 7 meV per atom below the crystal. That structure has a formation energy of −2.577 eV per atom and 12.3 Å³ per atom, and is listed with 36 atoms in its primitive cell. On its own mesh of k-points, that structure's gap is 0.5 eV in r²SCAN+U (a full calculation may find another magnetic order, and a gap that differs by about 1 eV).", "Occupations of the d shells' natural orbitals, out of 1 for each spin, with U = 2.5 eV on Fe and 1.4 eV on Ti: Fe, majority 1.00 × 3, 0.99, 0.98 and minority 0.98, 0.12, 0.05, 0.04, 0.03; Ti, 0.27, 0.26, 0.19, 0.16 × 2 in both spins.", "The electrons with a U may settle in several states, and this is the lowest that a search found in this cell."]}, "run_times": {"relaxation_and_ground_state": ["The learned potential PET-OMat, first guess at the structure, which DFT may not use (24 atoms): 8 s on 4 vCPUs (AMD EPYC).", "r²SCAN+U single point, 10 runs (24 atoms): from 9 s (24 k-points, light settings) to 31 s (36 k-points, spin-polarised) on 4 vCPUs (AMD EPYC), summing to 3.8 min.", "r²SCAN+U single point, 12 runs (spin-polarised): from 8 s (48 atoms, 8 k-points, light settings) to 65 s (48 atoms, 64 k-points) on 16 vCPUs (AMD EPYC), summing to 4.2 min.", "r²SCAN+U search for the lowest filling of the orbitals (24 atoms, 12 k-points, spin-polarised, light settings): 2.5 min on 4 vCPUs (AMD EPYC).", "r²SCAN+U search for the lowest filling of the orbitals (48 atoms, 8 k-points, spin-polarised, light settings): 29 s on 16 vCPUs (AMD EPYC).", "r²SCAN+U relaxation (24 atoms, 36 k-points, spin-polarised, 7 steps): 15 s on 16 vCPUs (AMD EPYC).", "r²SCAN+U single point with band energies, 2 runs (48 atoms, 64 k-points, spin-polarised): 92 s (bands at 53 k-points) and 1.7 min (bands at 89 k-points) on 16 vCPUs (AMD EPYC).", "Together these used 2.6 vCPU-hours."]}}